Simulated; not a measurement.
{"material": "monolayer SnSe₂ on Al(110)", "family": "contacts to monolayer semiconductors", "design": {"channel": "SnSe2", "contact": "Al", "face": "(110)"}, "system": "monolayer SnSe₂ on Al(110)", "channel": "SnSe₂", "contact": "Al", "contact_structure": "fcc", "contact_face": "(110)", "method": "One unstrained sheet on a slab of the contact, relaxed in r²SCAN+rVV10 by our DFT code, with 0.1 eV of Gaussian smearing, from a structure that the learned potential PET-MAD had chosen and relaxed. The free sheet's HSE06 band edges, with spin–orbit shifts from r²SCAN in VASP, are placed by the electrostatic potential at the sheet's innermost atoms. The values are the cells' weighted mean.", "check_against_measurements": {"summary": "Against published spectra of 18 monolayers on clean conductors (such as those of Bruix et al.), hole barriers were 0.20 eV off (root mean square, and 0.64 at worst), and the change from one channel to another 0.13 eV off, while three monolayer transistors' electron barriers (Xing et al. and Liu et al.) were 0.16 to 0.63 eV under the calculated ones. The change from one contact to another is much less sure: in those spectra it was 0.23 eV off, no better than predicting no change (0.20), and in devices, mostly of thicker flakes that were calculated as one sheet, it was 0.34 eV off against 0.42, a gain that rests on one laboratory's series, with only 5 of 14 large calculated changes measured at half their size or more. One more measured contact gave no result, as its relaxation didn't settle. A later comparison, with one spectrum each of MoSSe, WSSe, PtTe₂, phosphorene, arsenene and PbI₂ (such as that of Sakano et al.), was worse: their hole barriers were 0.38 eV off (0.73 for phosphorene), and a change of channel 0.41 eV, against 0.73 for predicting none. Beyond those, only the dichalcogenides of Mo and W, PtSe₂, InSe and GaSe were compared. The other properties, the metallic compounds and most of the other contacts weren't.", "properties": {"electron barrier": {"bar": "missed, with an error of 0.23 eV in a change of contact in spectra, against 0.20 for predicting no change, though it met the bar in devices and, over all the spectra, for a change of channel", "least_change_taken_as_resolved": "0.45 eV"}, "hole barrier": {"bar": "missed, with an error of 0.23 eV in a change of contact in spectra, against 0.20 for predicting no change, though it met the bar in devices and, over all the spectra, for a change of channel", "least_change_taken_as_resolved": "0.45 eV"}}, "failed": {"a barrier's change between two contacts, against spectra": "an error in a change of 0.23 eV, against a bar of 0.40 and 0.20 for predicting no change, though it beat that against devices"}}, "limits": "This is an ideal, clean and static contact to an undoped sheet, unlike a metal that is evaporated straight onto one. The free sheet's edges are moved rigidly, which leaves out the contact's screening of the gap and the mixing of their states. Barriers read from transistors can be far lower. Only pure Fe, Co and Ni have spin, and no charge density wave is looked for. The sheet can shift one thin slab's work function by up to about 0.3 eV.", "notes": ["a spacing that is marked as unreliable counted the atoms within 0.9 Å of the sheet's lowest, and the one beside it is of its whole lowest plane"], "caution": "Some of these results are doubtful; see the notes after them.", "definitions": "The electron barrier is the sheet's conduction edge less the Fermi level, and the hole barrier the Fermi level less its valence edge. The spacing is between the two facing planes of atoms. The work of separation parts the two without letting either relax.", "free_sheet": {"structure": "1T", "lattice_A": [3.816, 3.816], "ionisation_energy_eV": 6.482, "electron_affinity_eV": 5.047}, "values": {"electron_barrier_eV": 0.707, "hole_barrier_eV": 0.728, "work_function_of_slab_underside_eV": 4.166, "vacuum_level_change_on_adding_sheet_eV": 1.554, "rigid_work_of_separation_J_per_m2": 6.053, "spacing_between_outer_planes_A": 1.304}, "cells": [{"contact_thickness": "6 planes", "contact_strains": [0.0416, -0.0432], "area_A2": 100.9, "weight": 0.5, "values": {"electron_barrier_eV": 0.716, "hole_barrier_eV": 0.719, "work_function_of_slab_underside_eV": 4.131, "vacuum_level_change_on_adding_sheet_eV": 1.598, "rigid_work_of_separation_J_per_m2": 6.057, "spacing_between_outer_planes_A": 1.303}, "largest_force_eV_per_A": 0.023, "structure_from_learned_potential": {"cell_A": [[0.0, 6.61, 0.0], [-15.265, 0.0, 0.0], [0.0, 0.0, 28.38]], "symbols": ["Sn", "Se", "Se", "Sn", "Se", "Se", "Sn", "Se", "Se", "Sn", "Se", "Se", "Sn", "Se", "Se", "Sn", "Se", "Se", "Sn", "Se", "Se", "Sn", "Se", "Se", "Al", "Al", "Al", "Al", "Al", "Al", "Al", "Al", "Al", "Al", "Al", "Al", "Al", "Al", "Al", "Al", "Al", "Al", "Al", "Al", "Al", "Al", "Al", "Al", "Al", "Al", "Al", "Al", "Al", "Al", "Al", "Al", "Al", "Al", "Al", "Al", "Al", "Al", "Al", "Al", "Al", "Al", "Al", "Al", "Al", "Al", "Al", "Al", "Al", "Al", "Al", "Al", "Al", "Al"], "positions_A": [[-25.181, 5.386, 19.623], [-25.276, 7.538, 21.279], [-23.478, 6.02, 15.173], [-27.205, 8.534, 19.684], [-27.146, 10.836, 21.07], [-25.369, 9.646, 16.905], [-21.428, 5.337, 19.749], [-21.385, 7.485, 21.38], [-19.738, 6.364, 16.323], [-23.29, 8.555, 19.77], [-23.354, 10.812, 21.238], [-21.615, 9.487, 16.349], [-17.617, 5.226, 19.612], [-17.602, 7.47, 21.101], [-15.748, 6.666, 16.235], [-19.596, 8.583, 19.692], [-19.506, 10.789, 21.233], [-17.91, 9.701, 14.838], [-13.853, 5.344, 19.628], [-13.852, 7.478, 21.284], [-11.75, 6.358, 16.298], [-15.652, 8.616, 19.633], [-15.712, 10.802, 21.214], [-13.614, 9.547, 15.128], [0.03, -0.19, 13.924], [-2.495, 0.638, 15.211], [-5.072, 0.067, 13.907], [-4.76, 4.227, 15.18], [-6.671, 2.219, 13.905], [-10.386, -0.225, 14.132], [-8.481, 3.634, 15.327], [-11.398, 1.967, 15.27], [-12.909, 5.148, 14.583], [-12.829, 0.058, 12.497], [-14.364, 2.297, 12.752], [-2.532, -0.012, 12.606], [-0.935, 4.302, 12.621], [-4.025, 2.314, 12.784], [-7.652, -0.058, 12.739], [-5.821, 4.426, 12.635], [-9.434, 2.164, 13.11], [-10.957, 4.333, 12.564], [-10.176, 0.0, 11.18], [-11.873, 2.203, 11.18], [0.0, 0.0, 11.18], [-13.569, 4.407, 11.18], [-1.696, 2.203, 11.18], [-5.088, 0.0, 11.18], [-3.392, 4.407, 11.18], [-6.784, 2.203, 11.18], [-8.48, 4.407, 11.18], [-7.632, 6.61, 9.791], [-9.328, 2.203, 9.791], [-12.721, 0.0, 9.791], [-11.024, 4.407, 9.791], [-14.417, 2.203, 9.791], [-2.544, 0.0, 9.791], [-0.848, 4.407, 9.791], [-4.24, 2.203, 9.791], [-5.936, 4.407, 9.791], [-5.088, 0.0, 8.328], [-6.784, 2.203, 8.328], [-10.176, 0.0, 8.328], [-8.48, 4.407, 8.328], [-11.873, 2.203, 8.328], [0.0, 0.0, 8.328], [-13.569, 4.407, 8.328], [-1.696, 2.203, 8.328], [-3.392, 4.407, 8.328], [-2.544, 0.0, 7.0], [-4.24, 2.203, 7.0], [-7.632, 6.61, 7.0], [-5.936, 4.407, 7.0], [-9.328, 2.203, 7.0], [-12.721, 0.0, 7.0], [-11.024, 4.407, 7.0], [-14.417, 2.203, 7.0], [-0.848, 4.407, 7.0]]}, "structure_after_dft": {"cell_A": [[0.0, 6.61, 0.0], [-15.265, 0.0, 0.0], [0.0, 0.0, 28.38]], "symbols": ["Sn", "Se", "Se", "Sn", "Se", "Se", "Sn", "Se", "Se", "Sn", "Se", "Se", "Sn", "Se", "Se", "Sn", "Se", "Se", "Sn", "Se", "Se", "Sn", "Se", "Se", "Al", "Al", "Al", "Al", "Al", "Al", "Al", "Al", "Al", "Al", "Al", "Al", "Al", "Al", "Al", "Al", "Al", "Al", "Al", "Al", "Al", "Al", "Al", "Al", "Al", "Al", "Al", "Al", "Al", "Al", "Al", "Al", "Al", "Al", "Al", "Al", "Al", "Al", "Al", "Al", "Al", "Al", "Al", "Al", "Al", "Al", "Al", "Al", "Al", "Al", "Al", "Al", "Al", "Al"], "positions_A": [[-25.161, 5.359, 19.492], [-25.3, 7.534, 21.104], [-23.507, 6.021, 15.167], [-27.232, 8.546, 19.509], [-27.143, 10.83, 20.939], [-25.457, 9.644, 16.744], [-21.45, 5.297, 19.631], [-21.403, 7.5, 21.18], [-19.754, 6.316, 16.391], [-23.324, 8.596, 19.608], [-23.366, 10.807, 21.163], [-21.697, 9.474, 16.345], [-17.632, 5.245, 19.542], [-17.608, 7.491, 21.037], [-15.775, 6.53, 16.312], [-19.552, 8.625, 19.571], [-19.522, 10.801, 21.161], [-17.936, 9.645, 14.929], [-13.862, 5.316, 19.482], [-13.867, 7.477, 21.106], [-11.82, 6.368, 16.292], [-15.702, 8.644, 19.508], [-15.707, 10.812, 21.116], [-13.784, 9.538, 15.202], [0.018, -0.13, 13.999], [-2.502, 0.588, 15.289], [-5.024, 0.017, 13.969], [-4.777, 4.182, 15.225], [-6.627, 2.172, 13.95], [-10.398, -0.156, 14.156], [-8.535, 3.625, 15.208], [-11.573, 1.963, 15.178], [-12.896, 5.063, 14.602], [-12.813, 0.065, 12.547], [-14.432, 2.28, 12.773], [-2.502, -0.034, 12.651], [-0.867, 4.358, 12.562], [-4.003, 2.291, 12.8], [-7.622, -0.072, 12.738], [-5.804, 4.408, 12.649], [-9.349, 2.223, 12.904], [-11.033, 4.365, 12.626], [-10.176, 0.0, 11.217], [-11.873, 2.203, 11.217], [0.0, 0.0, 11.217], [-13.569, 4.407, 11.217], [-1.696, 2.203, 11.217], [-5.088, 0.0, 11.217], [-3.392, 4.407, 11.217], [-6.784, 2.203, 11.217], [-8.48, 4.407, 11.217], [-7.632, 6.61, 9.833], [-9.328, 2.203, 9.833], [-12.721, 0.0, 9.833], [-11.024, 4.407, 9.833], [-14.417, 2.203, 9.833], [-2.544, 0.0, 9.833], [-0.848, 4.407, 9.833], [-4.24, 2.203, 9.833], [-5.936, 4.407, 9.833], [-5.088, 0.0, 8.4], [-6.784, 2.203, 8.4], [-10.176, 0.0, 8.4], [-8.48, 4.407, 8.4], [-11.873, 2.203, 8.4], [0.0, 0.0, 8.4], [-13.569, 4.407, 8.4], [-1.696, 2.203, 8.4], [-3.392, 4.407, 8.4], [-2.544, 0.0, 7.058], [-4.24, 2.203, 7.058], [-7.632, 6.61, 7.058], [-5.936, 4.407, 7.058], [-9.328, 2.203, 7.058], [-12.721, 0.0, 7.058], [-11.024, 4.407, 7.058], [-14.417, 2.203, 7.058], [-0.848, 4.407, 7.058]]}}, {"contact_thickness": "7 planes", "contact_strains": [0.0416, -0.0432], "area_A2": 100.9, "weight": 0.5, "values": {"electron_barrier_eV": 0.698, "hole_barrier_eV": 0.737, "work_function_of_slab_underside_eV": 4.202, "vacuum_level_change_on_adding_sheet_eV": 1.509, "rigid_work_of_separation_J_per_m2": 6.049, "spacing_between_outer_planes_A": 1.306}, "largest_force_eV_per_A": 0.025, "structure_from_learned_potential": {"cell_A": [[0.0, 6.61, 0.0], [-15.265, 0.0, 0.0], [0.0, 0.0, 29.772]], "symbols": ["Sn", "Se", "Se", "Sn", "Se", "Se", "Sn", "Se", "Se", "Sn", "Se", "Se", "Sn", "Se", "Se", "Sn", "Se", "Se", "Sn", "Se", "Se", "Sn", "Se", "Se", "Al", "Al", "Al", "Al", "Al", "Al", "Al", "Al", "Al", "Al", "Al", "Al", "Al", "Al", "Al", "Al", "Al", "Al", "Al", "Al", "Al", "Al", "Al", "Al", "Al", "Al", "Al", "Al", "Al", "Al", "Al", "Al", "Al", "Al", "Al", "Al", "Al", "Al", "Al", "Al", "Al", "Al", "Al", "Al", "Al", "Al", "Al", "Al", "Al", "Al", "Al", "Al", "Al", "Al", "Al", "Al", "Al", "Al", "Al", "Al", "Al", "Al", "Al"], "positions_A": [[-11.283, 5.334, 21.14], [-11.286, 7.482, 22.772], [-9.582, 6.324, 17.761], [-13.168, 8.542, 21.127], [-13.235, 10.803, 22.587], [-11.497, 9.469, 17.782], [-7.482, 5.259, 21.122], [-7.49, 7.484, 22.641], [-5.592, 6.641, 17.672], [-9.437, 8.58, 21.154], [-9.402, 10.794, 22.684], [-7.764, 9.669, 16.299], [-3.76, 5.352, 21.076], [-3.715, 7.489, 22.729], [-1.596, 6.342, 17.717], [-5.564, 8.623, 21.135], [-5.581, 10.812, 22.71], [-3.514, 9.529, 16.577], [0.194, 5.385, 20.988], [0.11, 7.54, 22.643], [1.953, 6.018, 16.604], [-1.841, 8.54, 21.08], [-1.751, 10.841, 22.464], [0.011, 9.651, 18.297], [-0.215, -0.208, 15.563], [-1.301, 1.952, 16.682], [-5.042, -0.21, 15.373], [-2.724, 5.098, 15.995], [-7.605, 0.611, 16.65], [-10.169, 0.049, 15.359], [-9.878, 4.184, 16.618], [-11.772, 2.2, 15.352], [-13.617, 3.631, 16.727], [-12.742, -0.064, 14.161], [-14.54, 2.177, 14.497], [-2.635, 0.06, 13.934], [-0.816, 4.354, 14.005], [-4.198, 2.286, 14.172], [-7.628, -0.015, 14.039], [-6.002, 4.327, 14.02], [-9.134, 2.299, 14.216], [-10.922, 4.411, 14.069], [-10.176, 0.0, 12.655], [-11.873, 2.203, 12.655], [0.0, 0.0, 12.655], [-13.569, 4.407, 12.655], [-1.696, 2.203, 12.655], [-5.088, 0.0, 12.655], [-3.392, 4.407, 12.655], [-6.784, 2.203, 12.655], [-8.48, 4.407, 12.655], [-7.632, 6.61, 11.189], [-9.328, 2.203, 11.189], [-12.721, 0.0, 11.189], [-11.024, 4.407, 11.189], [-14.417, 2.203, 11.189], [-2.544, 0.0, 11.189], [-0.848, 4.407, 11.189], [-4.24, 2.203, 11.189], [-5.936, 4.407, 11.189], [-5.088, 0.0, 9.809], [-6.784, 2.203, 9.809], [-10.176, 0.0, 9.809], [-8.48, 4.407, 9.809], [-11.873, 2.203, 9.809], [0.0, 0.0, 9.809], [-13.569, 4.407, 9.809], [-1.696, 2.203, 9.809], [-3.392, 4.407, 9.809], [-2.544, 0.0, 8.33], [-4.24, 2.203, 8.33], [-7.632, 6.61, 8.33], [-5.936, 4.407, 8.33], [-9.328, 2.203, 8.33], [-12.721, 0.0, 8.33], [-11.024, 4.407, 8.33], [-14.417, 2.203, 8.33], [-0.848, 4.407, 8.33], [0.0, 6.61, 7.0], [-1.696, 2.203, 7.0], [-5.088, 0.0, 7.0], [-3.392, 4.407, 7.0], [-6.784, 2.203, 7.0], [-10.176, 0.0, 7.0], [-8.48, 4.407, 7.0], [-11.873, 2.203, 7.0], [-13.569, 4.407, 7.0]]}, "structure_after_dft": {"cell_A": [[0.0, 6.61, 0.0], [-15.265, 0.0, 0.0], [0.0, 0.0, 29.772]], "symbols": ["Sn", "Se", "Se", "Sn", "Se", "Se", "Sn", "Se", "Se", "Sn", "Se", "Se", "Sn", "Se", "Se", "Sn", "Se", "Se", "Sn", "Se", "Se", "Sn", "Se", "Se", "Al", "Al", "Al", "Al", "Al", "Al", "Al", "Al", "Al", "Al", "Al", "Al", "Al", "Al", "Al", "Al", "Al", "Al", "Al", "Al", "Al", "Al", "Al", "Al", "Al", "Al", "Al", "Al", "Al", "Al", "Al", "Al", "Al", "Al", "Al", "Al", "Al", "Al", "Al", "Al", "Al", "Al", "Al", "Al", "Al", "Al", "Al", "Al", "Al", "Al", "Al", "Al", "Al", "Al", "Al", "Al", "Al", "Al", "Al", "Al", "Al", "Al", "Al"], "positions_A": [[-11.344, 5.298, 21.1], [-11.277, 7.499, 22.654], [-9.632, 6.273, 17.82], [-13.215, 8.603, 21.108], [-13.236, 10.812, 22.665], [-11.603, 9.427, 17.782], [-7.508, 5.246, 20.986], [-7.49, 7.49, 22.487], [-5.608, 6.526, 17.749], [-9.442, 8.618, 21.025], [-9.395, 10.801, 22.606], [-7.801, 9.607, 16.44], [-3.715, 5.319, 20.959], [-3.752, 7.478, 22.588], [-1.659, 6.423, 17.714], [-5.572, 8.634, 20.966], [-5.586, 10.811, 22.562], [-3.634, 9.536, 16.598], [0.225, 5.375, 21.011], [0.088, 7.546, 22.628], [1.926, 6.011, 16.597], [-1.833, 8.55, 21.014], [-1.757, 10.833, 22.451], [-0.094, 9.721, 18.247], [-0.238, -0.168, 15.612], [-1.377, 2.027, 16.61], [-5.101, -0.122, 15.431], [-2.734, 5.079, 16.038], [-7.623, 0.539, 16.736], [-10.13, 0.014, 15.407], [-9.929, 4.132, 16.667], [-11.746, 2.187, 15.374], [-13.702, 3.616, 16.678], [-12.723, -0.072, 14.178], [-14.534, 2.213, 14.405], [-2.636, 0.044, 13.972], [-0.902, 4.39, 14.071], [-4.248, 2.272, 14.183], [-7.62, -0.036, 14.101], [-5.978, 4.377, 13.975], [-9.063, 2.307, 14.294], [-10.877, 4.392, 14.092], [-10.176, 0.0, 12.647], [-11.873, 2.203, 12.647], [0.0, 0.0, 12.647], [-13.569, 4.407, 12.647], [-1.696, 2.203, 12.647], [-5.088, 0.0, 12.647], [-3.392, 4.407, 12.647], [-6.784, 2.203, 12.647], [-8.48, 4.407, 12.647], [-7.632, 6.61, 11.194], [-9.328, 2.203, 11.194], [-12.721, 0.0, 11.194], [-11.024, 4.407, 11.194], [-14.417, 2.203, 11.194], [-2.544, 0.0, 11.194], [-0.848, 4.407, 11.194], [-4.24, 2.203, 11.194], [-5.936, 4.407, 11.194], [-5.088, 0.0, 9.825], [-6.784, 2.203, 9.825], [-10.176, 0.0, 9.825], [-8.48, 4.407, 9.825], [-11.873, 2.203, 9.825], [0.0, 0.0, 9.825], [-13.569, 4.407, 9.825], [-1.696, 2.203, 9.825], [-3.392, 4.407, 9.825], [-2.544, 0.0, 8.37], [-4.24, 2.203, 8.37], [-7.632, 6.61, 8.37], [-5.936, 4.407, 8.37], [-9.328, 2.203, 8.37], [-12.721, 0.0, 8.37], [-11.024, 4.407, 8.37], [-14.417, 2.203, 8.37], [-0.848, 4.407, 8.37], [0.0, 6.61, 7.017], [-1.696, 2.203, 7.017], [-5.088, 0.0, 7.017], [-3.392, 4.407, 7.017], [-6.784, 2.203, 7.017], [-10.176, 0.0, 7.017], [-8.48, 4.407, 7.017], [-11.873, 2.203, 7.017], [-13.569, 4.407, 7.017]]}}], "notes_on_the_results": {"notes": ["in the first cell, the contact's top atoms have rearranged, by up to 1.64 Å over the learned potential's relaxation and DFT's, while the slab's underside was held flat, so the barriers and the step in the vacuum level include any change that this makes in the contact", "in the first cell, the atoms of the sheet's lowest plane differ in height by 1.8 Å, so the barriers are means over unlike places", "in the second cell, the contact's top atoms have rearranged, by up to 1.68 Å over the learned potential's relaxation and DFT's, while the slab's underside was held flat, so the barriers and the step in the vacuum level include any change that this makes in the contact", "in the second cell, the atoms of the sheet's lowest plane differ in height by 1.8 Å, so the barriers are means over unlike places", "a bond in the sheet has changed by over 10%, so the barriers only say where the free sheet's edges would lie"]}, "run_times": ["starting structure from the learned potential PET-MAD, 2 runs (78 to 87 atoms): 87 to 129 s each on 16 vCPUs (AMD EPYC).", "r²SCAN+rVV10 relaxation in our DFT code, 2 runs (78 to 87 atoms): 422 to 564 s each on 16 vCPUs (Intel Xeon).", "r²SCAN+rVV10 single point in our DFT code, 2 runs (78 to 87 atoms): 57 to 107 s each on 60 vCPUs (AMD EPYC).", "r²SCAN+rVV10 single points on the whole and its two parts in our DFT code, 2 runs (78 to 87 atoms): 169 to 345 s each on 16 vCPUs (AMD EPYC, Intel Xeon)."]}